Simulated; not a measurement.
{"formula": "CsFeH3CP2O10", "space_group": "P2_1/c", "property": "magnetic ground state among collinear orders", "method": {"name": "r²SCAN+U+rVV10 (U = 2.5 eV on Fe)", "program": "dft", "known_error": "On oxides and halides with a U in our tests, it told rightly whether a magnet has a net moment or is an antiferromagnet in 158 of 184, missed measured ordered moments by 0.3 μB on average, and gave an order to 10 of 11 that really have none. Its competing phases and elements may have used any of our builds. Put on one zero, their energies agreed within 0.13 meV per atom in nine of ten, but about one magnetic run in fifty ended in another state."}, "notes": ["The moments are spins alone, and a site's is that within a sphere whose radius is about 0.4 of its atom's shortest bond.", "A label such as O3 counts that element's sites, in the structure's order.", "In our tests on oxides, the gap in r²SCAN with a U missed measured ones by 0.5 eV on average, and was about as often too wide as too narrow."], "caution": "Some of these results are doubtful; see the notes after them.", "structure": {"cell": {"a": 7.948, "b": 10.256, "c": 12.721, "beta": 117.86}, "sites": [["Cs", "4e", 0.1216, 0.1831, 0.1606], ["Fe", "4e", 0.4503, 0.7355, 0.9972], ["H", "4e", 0.0794, 0.7128, 0.1381], ["H", "4e", 0.1509, -0.0053, 0.6077], ["H", "4e", 0.477, 0.022, 0.706], ["C", "4e", 0.3911, 0.0095, 0.9705], ["P", "4e", 0.2066, 0.0219, 0.4551], ["P", "4e", 0.3618, 0.695, 0.7187], ["O", "4e", 0.0043, 0.0704, 0.3761], ["O", "4e", 0.1399, 0.6986, 0.6469], ["O", "4e", 0.222, 0.6227, 0.9317], ["O", "4e", 0.252, 0.0386, 0.5908], ["O", "4e", 0.2927, 0.5914, 0.4549], ["O", "4e", 0.3305, 0.1235, 0.9431], ["O", "4e", 0.3526, 0.1034, 0.4398], ["O", "4e", 0.3978, 0.5435, 0.7264], ["O", "4e", 0.441, 0.7449, 0.341], ["O", "4e", 0.4557, 0.7388, 0.1533]], "relaxed_in": "r²SCAN+U+rVV10 (U = 2.5 eV on Fe)", "starting_structure": "a measured one from the Crystallography Open Database"}, "values": {"magnetic_order": "antiferromagnetic", "kind_of_order_is_decided_in_this_method": true, "net_moment_μB_per_formula_unit": 0.0, "site_moments_μB": {"Fe": [4.01, -4.01], "O3": [0.07, -0.07], "O5": [0.05, -0.05], "O6": [0.04, -0.04], "O7": [0.08, -0.08], "O9": [0.06, -0.06], "O10": [0.06, -0.06]}, "list_of_orders": [{"order": "the ground state's order (spins opposed in all of the Fe–Fe pairs at 4.89 Å, all at 5.48 Å, all at 6.37 Å and all at 7.51 Å)", "energy_meV_per_magnetic_atom": -21}, {"order": "spins opposed in all of the Fe–Fe pairs at 4.89 Å, all at 5.48 Å, all at 6.37 Å and none at 7.51 Å", "energy_meV_per_magnetic_atom": -21}, {"order": "spins opposed in all of the Fe–Fe pairs at 4.89 Å, all at 5.48 Å, half at 6.37 Å and half at 7.51 Å", "energy_meV_per_magnetic_atom": -16.4}, {"order": "spins opposed in none of the Fe–Fe pairs at 4.89 Å, all at 5.48 Å, half at 6.37 Å and half at 7.51 Å", "energy_meV_per_magnetic_atom": -13.5}, {"order": "parallel spins", "energy_meV_per_magnetic_atom": 0}]}, "ground_state": {"method": "r²SCAN+U+rVV10", "program": "dft", "energy_above_hull_meV_per_atom": 13}, "notes_on_the_results": {"notes": ["By their coarse meshes of k-points, the list's energies can be several meV off.", "Spins are opposed in all of the Fe–Fe pairs at 4.89 Å and in all at 5.48 Å. The spins form alternating (011) layers, 3.6 to 4.0 Å apart.", "This is the lowest state found from 14 collinear starts. The list's distances and energies, per Fe, are from rougher runs with fewer k-points, on the structure relaxed from parallel spins. With the full k-points, and relaxed only where that promised a gain, this state lies 21 meV per Fe below parallel spins. Relaxing this order promised next to no gain, so its structure is the one to which the parallel start relaxed. The list leaves out further states, from −11.7 up."]}}